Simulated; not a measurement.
{"formula": "CuCd3Cl8", "space_group": "C2/m", "property": "electric field gradients and quadrupole couplings", "method": {"name": "r²SCAN+U+rVV10 (U = 3 eV on Cu)", "program": "dft", "known_error": "In our tests on 74 crystals, none a known magnet or with a U, 83 quadrupole couplings lay typically 10% from the measured ones, but small ones can be far off, and in four salts with nearly degenerate d orbitals Fe's Mössbauer splittings were mostly 1.6 to 3 times too large."}, "notes": ["The gradients are for atoms at rest. Vzz is the tensor's principal value of largest size. A coupling is the size of eQVzz/h, for the isotope's tabulated quadrupole moment Q (Stone, IAEA, INDC(NDS)-0833, 2021). A site's number counts its element's sites in the structure's order.", "The gradients are those of the magnetic state, whose order, uneven filling of the orbitals or slight distortion can give a site a gradient or an asymmetry that the structure's symmetry forbids. Where it makes a site's atoms differ, the largest is given. An NQR line leaves out the hyperfine field of that order, which would split it.", "The remaining notes are on the crystal's structure and ground state.", "In our tests on five chlorides and bromides, the gap in r²SCAN with a U was up to 1.5 eV too narrow.", "r²SCAN+U+rVV10 can choose the wrong magnetic order, or give one to a crystal that really has none."], "caution": "The crystal's structure or ground state is in some doubt; see the notes after the results.", "structure": {"cell": {"a": 12.898, "b": 7.591, "c": 7.317, "beta": 127.51}, "sites": [["Cu", "2a", 0, 0, 0], ["Cd", "2b", 0, 0.5, 0], ["Cd", "4e", 0.25, 0.25, 0], ["Cl", "4i", 0.2239, 0, 0.2321], ["Cl", "4i", 0.2448, 0, 0.7505], ["Cl", "8j", -0.0026, 0.2442, 0.7551]], "relaxed_in": "r²SCAN+U+rVV10 (U = 3 eV on Cu)", "starting_structure": "a calculated one from the Alexandria database"}, "values": {"sites": {"Cu": {"Vzz_1e21_V_per_m2": 20.4, "asymmetry": 0.06, "Vzz_axis": "towards a neighbouring Cl", "isotope": "63Cu", "quadrupole_coupling_size_MHz": 108, "highest_NQR_line_MHz": 54.3}, "Cd1": {"Vzz_1e21_V_per_m2": 1.85, "asymmetry": 0.63}, "Cd2": {"Vzz_1e21_V_per_m2": 6.03, "asymmetry": 0.37}, "Cl1": {"Vzz_1e21_V_per_m2": 9.55, "asymmetry": 0.18, "isotope": "35Cl", "quadrupole_coupling_size_MHz": 18.9, "highest_NQR_line_MHz": 9.49}, "Cl2": {"Vzz_1e21_V_per_m2": -2.0, "asymmetry": 0.48, "isotope": "35Cl", "quadrupole_coupling_size_MHz": 3.95, "highest_NQR_line_MHz": 2.05}, "Cl3": {"Vzz_1e21_V_per_m2": -3.17, "asymmetry": 0.41, "isotope": "35Cl", "quadrupole_coupling_size_MHz": 6.26, "highest_NQR_line_MHz": 3.21}}}, "ground_state": {"method": "r²SCAN+U+rVV10", "program": "dft", "energy_above_hull_meV_per_atom": 28, "magnetic_order": "antiferromagnetic"}, "notes_on_the_results": {"notes": ["By Löwdin's projections, Cu's d orbitals hold 9.38 electrons, and dxy + dx²−y² − (dxz + dyz)/2 − dz² is +0.59, with z along the axis of Vzz. These counts move charge from anions to cations, so they compare only between sites with like neighbours, and to about 0.03 electron. A positive imbalance makes Vzz more positive, but uneven p orbitals, which aren't counted, often outweigh it.", "The remaining notes are on the crystal's structure and ground state.", "The electrons with a U may settle in several states, and this is the lowest that a search found in this cell."]}, "run_times": {"this_property": ["r²SCAN+U+rVV10 single point with electric field gradients (24 atoms, 72 k-points, spin-polarised): 42 s on 16 vCPUs (Intel Xeon).", "r²SCAN+U+rVV10 single point (24 atoms, 72 k-points, spin-polarised): 52 s on 16 vCPUs (Intel Xeon).", "Together these used 25 vCPU-minutes."]}}